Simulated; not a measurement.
{"formula": "Y2SiO5", "space_group": "C2/c", "property": "the electronic and static permittivities, Born charges and optical vibrations at Γ", "method": {"name": "the dielectric response, starting from the crystal as relaxed in PBE0", "program": "our DFT code", "run_in": "PBE0", "as_run": ["Our DFT code calculated the response to a field and the vibrations at Γ by perturbation theory in PBE0, for the relaxed crystal. The force constants come from a coarser k-mesh than usual, and are corrected by the change that r²SCAN shows between the two."], "by_quantity": ["birefringence: PBE0, of the electrons alone, at long wavelengths; in size", "refractive index: PBE0, of the electrons alone, at long wavelengths"], "in_general": "Perturbation theory gives the electronic permittivity and, except in most magnets, the Born charges. Where it can't take the ground state's functional, another stands in. Harmonic vibrations give the ions' part. Against measurements, r²SCAN's electronic permittivity was typically 5% off (HSE06's 2%), at worst 31% high or 66% low, and the top frequency 3%. Across 120 crystals, r²SCAN's static permittivity was typically 4% off below 20, and 21% above. Our DFT code gives the electrons' response and force constants. A repeat uses VASP. Our own scripts take slopes where runs give only forces or Berry phases, impose symmetry and sum rules, find the modes, and apply Gonze and Lee's formulas."}, "notes": ["Our DFT code calculated the response to a field and the vibrations at Γ by perturbation theory in PBE0, for the relaxed crystal. The force constants come from a coarser k-mesh than usual, and are corrected by the change that r²SCAN shows between the two."], "structure": {"cell": {"a": 14.402, "b": 6.756, "c": 10.44, "beta": 122.15}, "sites": [["Y", "8f", 0.0368, 0.2441, 0.4674], ["Y", "8f", 0.1424, 0.1183, 0.8373], ["Si", "8f", 0.1817, 0.4101, 0.3058], ["O", "8f", 0.0165, 0.0934, 0.8956], ["O", "8f", 0.0906, 0.4917, 0.138], ["O", "8f", 0.1204, 0.2166, 0.3239], ["O", "8f", 0.203, 0.1476, 0.6761], ["O", "8f", 0.2012, 0.4271, 0.9322]], "relaxed_in": "PBE0", "starting_structure": "a measured one from the Crystallography Open Database"}, "values": {"electronic_permittivity": 3.14, "static_permittivity": 10.7, "refractive_index": 1.772, "birefringence": 0.021, "lowest_optical_vibration_at_Γ_in_cm⁻¹": 70, "highest_vibration_at_Γ_without_the_longitudinal_shift_in_cm⁻¹": 999, "highest_vibration_at_Γ_with_the_longitudinal_shift_in_cm⁻¹": 1052}, "notes_on_the_results": {"notes": ["Electronic permittivity ε∞, with the ions held: 3.12 along b, and from 3.11 to 3.19 in the plane of a and c, with a mean of 3.14. Well below the gap and above the vibrations, the mean gives a refractive index of 1.772, and the birefringence is 0.021.", "Born charges in e, as means over directions, with their range over an element's sites: Y +3.67 to +3.71, Si +3.23, O −2.35 to −2.04.", "Static permittivity, with the ions free and the cell held: 10.6 along b, and from 9.45 to 12.0 in the plane of a and c, with a mean of 10.7. Of the 7.54 that the ions add to the mean, 1.29 comes from the vibration at 204 cm⁻¹ (kinetic energy 69% O and 25% Y) and 0.69 from that at 302 cm⁻¹ (81% O and 17% Y). The lowest vibration that adds 0.1 or more is at 70 cm⁻¹ (63% Y and 33% O), and adds 0.11. The polar vibrations' mean frequency, weighted by what each adds and taken over inverse squares, is 218 cm⁻¹.", "Optical vibrations at Γ, without the longitudinal shift, run from 70 to 999 cm⁻¹, and number 93. The lowest one's kinetic energy is 63% Y and 33% O, and the highest one's 59% O and 41% Si. With the field that a long polar wave brings, the highest frequency in any direction is 1052 cm⁻¹."]}, "run_times": {"this_calculation": ["Our DFT code, PBE0 DFPT Γ-point phonons with their ground state (32 atoms, 12 k-points): 45 min on 32 vCPUs (Intel Xeon).", "Our DFT code, r²SCAN DFPT Γ-point phonons with their ground state, 2 runs (32 atoms): 13 min (30 k-points) and 15 min (12 k-points) on 16 vCPUs.", "Our DFT code, PBE0 single point (32 atoms, 12 k-points): 81 s on 16 vCPUs (AMD EPYC).", "Our DFT code, PBE0 DFPT permittivity and Born charges with their ground state (32 atoms, 12 k-points): 8.1 min on 32 vCPUs (Intel Xeon).", "Together these used 36 vCPU-hours."]}}